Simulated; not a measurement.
{"film": "amorphous In–Zn oxide (In:Zn = 5:1)", "defect": "an added H₂ molecule", "series": "H₂ molecules in amorphous In–Zn oxide (In:Zn = 5:1), from site to site", "method": "Plane-wave PAW DFT in our DFT code, at the one k-point (¼, ¼, ¼) and at the film's own fixed lattice. r²SCAN found the structures, with the middle of a smooth cutoff at 330 eV in the searches and then at 540 eV. HSE06, DD-PBE0 and HISS are single points at those structures, at 510 eV. DD-PBE0 has 1/ε∞ = 0.244 of exact exchange, by the film's calculated ε∞, and HISS is a double range-separated hybrid. An even number of electrons was relaxed without spin, and then tested for a lower magnetic state in r²SCAN, but in the hybrids only at saddles with a narrow gap. \"HSE06, relaxed\" is no single point, but has each structure converged again in HSE06. At each charge DFT relaxed starting structures about the site, and for a full shell that stayed there a learned potential proposed more. The lowest form at the site was taken, which needn't be the lowest in the cell. Where hops were searched, it then settled, step by step, into any lower minimum that it reaches with its electrons kept, either over less than 0.2 eV or, if that minimum is no hop away, by a way no higher than its lowest hop. Values are for the settled form unless they say otherwise. Only intact H₂ was searched, and a split pair may lie lower. Its turning is treated as a harmonic vibration, which is crude in a wide void. A formation energy has the Fermi level at the conduction edge, counts O from ½O₂ and H from ½H₂ at rest, and has Kumagai and Oba's correction for a charge's images. A level (q/q′) is the Fermi level at which those charges tie. Levels are counted from the same method's conduction edge in the perfect cell, with its atoms at rest, so a negative one is in the gap and a positive one in the band. That edge is at Γ, from a 2×2×2 mesh. Electrons that spread over more than a quarter of the atoms are the band's, and give no value. Atoms' shares and charges, lengths and harmonic wavenumbers are r²SCAN's. A free energy adds the ideal gas and three modes for each atom that comes or goes, and no other change in the film's vibrations or edges. To see whether the glass itself had relaxed, each full shell's form was undone, with any missing O put back in the best of up to 25 holes. A form one hop away wasn't, and may include such a gain. It's the end of one of the lowest few hops, and others may end lower. In, Ga and Zn count as bonded to O within 2.65, 2.35 and 2.5 Å, and to H within 2.45, 2.2 and 2.25. A bond to O is broken or made if it passes that by 0.15 Å on both sides. Coordinates are in Å from the O, the vacant site, the H or the middle of two H.", "film's_making": "The film is modelled by 7 cubic, periodic and stoichiometric cells of 174 atoms, with no surface and no hydrogen of their own. A learned potential cooled each from a melt, at 30 K/ps from 1,900 to 700 K, at no pressure. Most compositions were cooled more slowly, but those like this one then tend to crystallise. 1 more of this film's cells was dropped for beginning to crystallise. r²SCAN relaxed the cells to zero pressure, though a cube keeps a shear stress of about 1 GPa, and aged them: it put a vacancy (neutral, and +2) or a proton at each O, or a hydride beside each metal atom, relaxed, undid that and relaxed again, and kept any form that was over 0.04 eV lower with no O–O or metal–metal bond. A wider search can still find lower ones. A sputtered or ALD film isn't made so, and its structure may differ.", "known_errors": "At 34 sites r²SCAN's search was repeated with twice the effort and another seed. Of their 60 forms, 49 kept their energy within 0.05 eV. Seven came out lower, by up to 0.4 eV (about 30% of r²SCAN's gap), and four higher, by up to 0.75. Forms in five compositions were relaxed again in cells eight times as large, in r²SCAN at the lower cutoff and with no new search. Some bare vacancies then gave their electrons to the band, and fell by 0.4 to 1.5 eV (30% of r²SCAN's gap or more), so the small cell can hold forms that a film wouldn't. They were all three neutral ones whose filled level lay within 0.3 eV of the conduction edge, three of 13 from there to 0.7, and seven of nine at +1 within 0.6, but none of 13 deeper forms. With electrons kept at the defect, 39 levels moved by 0.05 eV (root mean square; 4% of that gap), and 81 formation energies by 0.06, but 20 others, in which more than five atoms move over 0.5 Å, by 0.18 (15%). At the same structures, 16 r²SCAN levels differed in VASP by 0.04 eV, and 40 formation energies by 0.07 (root mean squares; 3 and 5% of the gap). From each method's conduction edge, 29 levels lay on average 0.57 eV higher in r²SCAN than in the RPA with G₀W₀'s edge, and 0.40 higher in HSE06 (19 and 14% of G₀W₀'s gap). DD-PBE0's and HISS's differed from the RPA's by 2 and 5% of it (root mean squares), though their gaps are 17% wider.", "lab_check": "We found no measured energy of H₂ in such a film, so that is unchecked. In crystalline ZnO, r²SCAN's harmonic H–H stretch was 1.4% under the one that measured lines imply.", "cell": {"atoms": "In60 Zn12 O102", "side_Å": 13.24, "film's_density_g/cm³": 6.63}, "site": "cell 3, site 105, an O that was chosen beside its cell's widest void", "cell's_gap_eV": {"r²SCAN": 0.94, "HSE06": 1.91, "DD-PBE0": 2.54, "HISS": 2.8, "HSE06, relaxed": 2.0}, "charges": [{"charge": "0", "starting_structures": "33, of which 4 went to another place or bonding", "hydrogen_is": "one H on metal and a hydroxyl", "hydrogen": [{"nearest_O_Å": 0.988, "next_O_Å": 2.61, "between_those_O_Å": 2.8, "nearest_O's_metals": "Zn at 2.02 Å (4 O), In at 2.19 Å (5 O), In at 2.35 Å (6 O)", "other_H_Å": 1.459, "Bader_charge_e": 0.55}, {"nearest_O_Å": 2.398, "its_metals": "In at 1.80 Å (4 O)", "other_H_Å": 1.459, "Bader_charge_e": -0.42}], "from_the_chosen_site_Å": 1.42, "film's_change": {"furthest_move": "In by 0.29 Å", "bonds_made": "1 In–O"}, "atoms_within_3.5_Å_xyz": "H -0.17 -0.71 -0.01; H 0.17 0.71 0.01; O -0.19 -1.63 -0.37; In -1.15 1.44 -0.98; Zn 0.60 -1.17 -2.18; O -2.76 -0.70 0.24; O -0.39 0.44 -2.83; O 2.54 -1.47 -0.19; O -2.05 2.01 0.81; In -2.28 0.40 2.10; In 1.28 -2.75 0.81; O 2.59 1.88 -0.39; O -1.39 -1.45 2.61; O -0.41 1.13 3.16; O 2.55 0.35 2.26; In -2.20 -2.66 0.27", "H's_wavenumbers_cm⁻¹": [3219, 1507, 1034, 890, 830, 559], "formation_energy_eV": {"r²SCAN": -0.31, "HSE06": -0.34, "DD-PBE0": -0.35, "HISS": -0.46, "HSE06, relaxed": -0.32}, "to_add_for_a_free_energy_eV": {"for its H, against 0.05 bar of H₂": {"100 °C": 0.73, "250 °C": 0.97, "400 °C": 1.22}}}], "notes": ["At charge 0, it settled outside the places or the bonding that were searched, and the values are for where it went."], "note_on_the_runs": "A run of rough relaxations has up to four, with the time of all and the steps of the longest.", "run_times": ["rough r²SCAN relaxations of a search, in our DFT code, 10 runs (174 to 176 atoms): 53 to 685 s each on 8 vCPUs (AMD EPYC, Intel Xeon).", "relaxations with a learned potential, and not DFT (176 atoms): 6 s on one shared H100.", "rough r²SCAN relaxations of a search, in our DFT code, 2 runs (174 atoms): 67 to 97 s each on 4 vCPUs (AMD EPYC).", "r²SCAN relaxation and single point, in our DFT code, 2 runs (174 to 176 atoms): 207 to 448 s each on 8 vCPUs (AMD EPYC, Intel Xeon).", "single points in HSE06, DD-PBE0, HISS, with the search for lower states, in our DFT code, 2 runs (174 to 176 atoms): 43 to 49 s each on one H100.", "HSE06 relaxation and single point, in our DFT code, 2 runs (174 to 176 atoms): 23 to 26 s each on one H100.", "r²SCAN force constants by finite differences, in our DFT code (176 atoms): 613 s on 8 vCPUs (AMD EPYC).", "the molecule H₂ in each method, in our DFT code (2 atoms): 63 s on one H200.", "single points in r²SCAN, HSE06, DD-PBE0, HISS, with the search for lower states, in our DFT code (174 atoms): 148 s on one H100.", "single points in HSE06, with the search for lower states, in our DFT code (174 atoms): 44 s on one H100."]}